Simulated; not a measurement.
{"title": "Diffusion of Au through Ta₂C, by Ta vacancies", "series": ["Au in conducting carbides, on a metal's site", "Guests in Ta₂C, on the Ta site"], "method": "Plane-wave PAW DFT in our DFT code, in a neutral periodic cell of the ideal crystal, of fixed size, at 0 K, with no zero-point energy or spin–orbit coupling. The learned potentials PET-MAD-S 1.6 and PET-OMat-S 1.0 proposed starting structures, and give none of the values. r²SCAN relaxed them with quicker settings: a 2×2×2 k-mesh, a smearing of 0.2 eV, coarser grids, larger cores for a host's late metals, and plane waves that fade out around 390 eV. r²SCAN's energies are single points at those structures, on a 6×6×6 mesh (interpolated from a coarser one) with that cutoff at 450 eV and a search for lower electronic and magnetic states, and are extrapolated from a smearing of 0.1 eV to none. PBEsol, RPBE and optB86b-vdW gave single points on the coarse mesh, with spin only where r²SCAN has moments and with those structures stretched to each one's own lattice, and take r²SCAN's correction for the mesh. Tantalum has 13 valence electrons.", "search": "As the barrier was high, each potential led a search of its own. In the one that is kept, the potential found 36 forms and tried 212 paths between them. Over both, r²SCAN made 36 relaxations, screened the saddles that could matter by single points, and made 25 climbing-image elastic bands, from bent starts. No saddle's vibrations were calculated. The search allows one vacancy, within 5.5 Å of the guest, and at most one host atom on a wrong site, so it leaves out clusters of vacancies. This is diffusion through the perfect lattice, while in a real film grain boundaries are often much faster.", "definitions": "The migration barrier is the highest saddle of the lowest path found on which the guest can travel without end, over the defect's lowest form. The pair has to travel as a whole, so the vacancy must also get round the guest, or leave it and come back. A binding energy is positive where the two attract. The activation energies are the highest saddle over the lone guest on its site, with and without the cost of making the vacancy, and hold at low temperature while few guests are paired. But where a vacancy costs less than the binding energy, most guests on these sites are paired in equilibrium, so the one with equilibrium vacancies counts from the pair, and equals the migration barrier. Clusters aren't allowed for. A guest that prefers another sort of site has to pay that difference too. A removed host atom goes to a reservoir at either of two limits. Each is where the host meets that pure element (body-centred cubic Ta; diamond) or, if that comes first, where the other element's vacancies cost nothing. Each method has its own limits, which are named as in r²SCAN. These are outer bounds, which ignore antisites, the host's other compounds and any that the guest would form. A relaxation volume is by how much the defect would swell the crystal at a fixed shape (which the bulk modulus also assumes), and directions are on the conventional cell's three axes.", "known_errors": "Against measurements, the main method's activation energies with equilibrium vacancies, taken at a pure element's chemical potential or midway between the two and not at these records' narrower limits, were 51% off on average (2.25 eV, and at worst 101% too high, for Mo in MoSi₂) for 10 cases in TiC, ZrC, NbC, NiAl, MoSi₂, TiSi₂, CoSi₂ and TiN, and 9 were too high. That misses our mark for the values. The other functionals erred alike. The cell's size and the search's limits explain a part. The rest, which wasn't tested, is probably that real samples are off stoichiometry, and diffuse by clusters of defects or along boundaries. So diffusion in a real film may be many decades faster. The barrier wasn't checked apart from the other terms. In tests, a final mesh 1.6 times as dense moved 9 barriers by 0.01 eV on average (0.4% of their size, and 0.03 eV at most), and 21 vacancies' formation energies by 0.03 eV on average (1.4% of their size, and 0.13 eV at most). Cells of twice the size moved 14 barriers by 0.09 eV on average (3.0% of their size, and 0.39 eV at most), and 12 vacancies' formation energies by 0.07 eV on average (2.3% of their size, and 0.29 eV at most). VASP in our DFT code's place moved 7 barriers by 0.01 eV on average (0.3% of their size, and 0.02 eV at most), and 4 vacancies' formation energies by 0.01 eV on average (0.3% of their size, and 0.02 eV at most). The search can miss a lower path or form. Of 53 routes that a test searched again, twice as hard and with other potentials, 4 ended with a saddle or a resting form over 0.1 eV lower, and 2 with one that much higher, by up to 23% of the barrier. Binding energies are less sure in proportion. The denser mesh moved 7 of them by 0.03 eV on average (9% of their size, and 0.06 eV at most), and the larger cells moved 10 by 0.04 eV (10%, and 0.14 eV at most).", "doubts": ["Some of these results are doubtful; see the notes after them."], "host": {"name": "Ta₂C", "structure": "anti-CdI₂ type", "space_group": "P-3m1 (164)", "r²SCAN lattice constants, Å": [3.11, 3.11, 4.942], "r²SCAN bulk modulus, GPa": 270, "supercell": "108 sites, at least 11.85 Å from their images", "formation energy, eV per atom": {"r²SCAN": -0.73, "PBEsol": -0.67, "RPBE": -0.66, "optB86b-vdW": -0.66}, "r²SCAN mean Bader charges, e": {"Ta": 1.0, "C": -2.01}, "r²SCAN chemical potentials, in eV from the pure elements'": {"Ta-rich": {"Ta": 0.0, "C": -2.19}, "C-rich": {"Ta": -1.1, "C": 0.0}}}, "values": {"migration barrier, eV": {"r²SCAN": 3.92, "PBEsol": 3.83, "RPBE": 3.8, "optB86b-vdW": 3.78}, "vacancy's formation energy, eV": {"against pure Ta": {"r²SCAN": 5.46, "PBEsol": 5.68, "RPBE": 5.16, "optB86b-vdW": 5.49}, "Ta-rich": {"r²SCAN": 5.46, "PBEsol": 5.68, "RPBE": 5.16, "optB86b-vdW": 5.49}, "C-rich": {"r²SCAN": 4.36, "PBEsol": 4.68, "RPBE": 4.17, "optB86b-vdW": 4.5}}, "activation energy with equilibrium vacancies, eV": {"Ta-rich": {"r²SCAN": 7.72, "PBEsol": 7.43, "RPBE": 7.18, "optB86b-vdW": 7.34}, "C-rich": {"r²SCAN": 6.62, "PBEsol": 6.43, "RPBE": 6.18, "optB86b-vdW": 6.34}}, "binding energy of the lowest pair, eV": {"r²SCAN": 1.66, "PBEsol": 2.08, "RPBE": 1.79, "optB86b-vdW": 1.93}, "activation energy at a fixed concentration of vacancies, eV": {"r²SCAN": 2.26, "PBEsol": 1.75, "RPBE": 2.02, "optB86b-vdW": 1.84}, "r²SCAN binding energy of a pair 4.38 Å apart, partly with the quicker settings, eV": 0.47, "the path's highest hop that moves the guest": {"in which": "the guest moves 2.9 Å", "its top over the lowest pair, eV": {"r²SCAN": 1.84, "PBEsol": 1.93, "RPBE": 1.72, "optB86b-vdW": 1.81}}, "directions": "That barrier is for travel within the (0 0 1) plane or any equivalent. A vacancy that goes further than 5.5 Å from the guest wasn't tried, and might open more directions at that barrier.", "migration barrier in all three dimensions (an upper bound), eV": {"PBEsol": 5.87, "RPBE": 5.41, "optB86b-vdW": 5.77}}, "rates": {"about": "Each is log₁₀ of a rate in s⁻¹, as ν exp(−E/kT) with that functional's energy. ν is 2.8 THz, the frequency in a sine-shaped well of the limiting hop's r²SCAN height, length and mass. That leaves out the entropy and the number of equivalent hops, which can add two or more decades, and an error of 0.1 eV is 0.75 decades at 400 °C.", "one pair's passages over the highest saddle": {"100 °C": {"r²SCAN": -40.5, "PBEsol": -39.2, "RPBE": -38.9, "optB86b-vdW": -38.5}, "400 °C": {"r²SCAN": -16.9, "PBEsol": -16.2, "RPBE": -16.0, "optB86b-vdW": -15.8}, "800 °C": {"r²SCAN": -6.0, "PBEsol": -5.5, "RPBE": -5.4, "optB86b-vdW": -5.3}}}, "the lowest form, in r²SCAN": {"form": "The guest is on a site of Ta, 0.16 Å from its centre. Empty or shared sites: C (2.3 Å from the guest), C (2.3 Å from the guest), Ta (3.2 Å from the guest). An atom of C (4.1 Å from the guest) lies off the sites, 2.09 Å from an atom of Ta. An atom of C (4.1 Å from the guest) lies off the sites, 2.09 Å from an atom of Ta.", "guest's nearest atoms' distances, Å": {"C": [2.33], "Ta": [2.86, 2.95, 2.95, 3.01, 3.01]}, "guest's Bader charge, e": -1.25, "guest's Bader volume, Å³": 24.0, "guest's moment, μB": 0.0, "relaxation volume, Å³": -5.6, "atoms around the guest (x y z from it, Å)": "C -1.58 -0.91 1.44; Ta 1.48 0.85 -2.30; Ta -0.06 -1.84 -2.31; Ta -1.62 0.87 -2.31; Ta 3.01 -0.03 0.15; Ta 1.48 2.62 0.15; Ta -1.58 -2.67 0.15; Ta -3.10 -0.03 0.15; Ta 1.51 -2.72 0.12; Ta -1.60 2.67 0.12; Ta 0.00 -1.79 2.64; Ta -1.55 0.89 2.64"}, "the highest saddle, in r²SCAN": {"on a hop in which": "an atom of Ta moves 3.12 Å", "guest's nearest atoms' distances, Å": {"C": [2.4, 2.4], "Ta": [2.75, 2.88, 2.88, 2.93, 3.1, 3.1]}, "guest's Bader charge, e": -1.16, "guest's Bader volume, Å³": 22.5, "guest's moment, μB": 0.0, "relaxation volume, Å³": -2.4, "atoms around the guest (x y z from it, Å)": "C 0.03 1.89 1.48; C 1.65 -0.92 1.48; Ta -2.37 -1.37 0.27; Ta 0.01 -1.78 -2.27; Ta -1.53 0.89 -2.27; Ta 1.60 0.93 -2.27; Ta -1.50 2.70 0.22; Ta 1.59 -2.65 0.22; Ta 1.57 2.70 0.19; Ta 3.12 0.01 0.19; Ta -1.51 0.94 2.67; Ta 0.06 -1.77 2.67; Ta 1.55 0.90 2.65"}, "path": {"about": "Energies here are r²SCAN's with the quicker settings, over form A, which is the lowest with the final ones. These hops can be repeated without end, and each round advances the guest by 2.69 Å along [1 -1 0] on average.", "forms": {"A": {"energy, eV": 0.0, "form": "The guest is on a site of Ta, 0.16 Å from its centre. Empty or shared sites: C (2.3 Å from the guest), C (2.3 Å from the guest), Ta (3.2 Å from the guest). An atom of C (4.1 Å from the guest) lies off the sites, 2.09 Å from an atom of Ta. An atom of C (4.1 Å from the guest) lies off the sites, 2.09 Å from an atom of Ta."}, "B": {"energy, eV": 0.68, "form": "The guest is on a site of Ta, 0.18 Å from its centre. Empty or shared sites: C (2.2 Å from the guest), Ta (3.2 Å from the guest). An atom of C (4.0 Å from the guest) lies off the sites, 2.12 Å from an atom of Ta."}, "C": {"energy, eV": 0.96, "form": "The guest is on a site of Ta, 0.22 Å from its centre. Empty or shared sites: C (2.2 Å from the guest), Ta (3.0 Å from the guest). An atom of C (4.2 Å from the guest) lies off the sites, 2.14 Å from an atom of Ta."}}, "hops": [{"from": "A", "to": "B", "in which": "an atom of C moves 2.31 Å", "top, eV": 2.75}, {"from": "B", "to": "C", "in which": "an atom of Ta moves 3.08 Å", "top, eV": 3.9}, {"from": "C", "to": "C", "in which": "an atom of Ta moves 3.12 Å", "top, eV": 3.87}, {"from": "C", "to": "C", "in which": "the guest moves 2.9 Å", "top, eV": 1.8}, {"from": "C", "to": "B", "in which": "an atom of Ta moves 3.08 Å", "top, eV": 3.9}, {"from": "B", "to": "A", "in which": "an atom of C moves 2.31 Å", "top, eV": 2.75}]}, "notes_on_the_results": {"doubts": ["In r²SCAN the guest and a vacancy on the Ta sites still attract by 0.47 eV when 4.38 Å apart. If that comes from the cell's size, that site's solution, binding and activation energies are off by up to as much.", "The host's atoms are arranged otherwise in the lowest pair than round the lone vacancy. The other methods take r²SCAN's choice for each, which may itself make their binding energies differ."]}, "run_times": ["r²SCAN relaxation of the perfect supercell, in our DFT code (108 atoms): 64 s on 16 vCPUs (AMD EPYC).", "r²SCAN single points at the full cutoff, on the fine mesh with a search for lower electronic states, and on the coarse mesh, in our DFT code, 3 runs (107 to 108 atoms): 574 to 2,217 s each on 16 vCPUs (AMD EPYC, Intel Xeon).", "single points in PBEsol, RPBE, optB86b-vdW, in our DFT code, 3 runs (107 to 108 atoms): 95 to 430 s each on 8 vCPUs (AMD EPYC).", "relaxations of a reference crystal or molecule in each functional, in our DFT code, 8 runs (1 to 8 atoms): 5 to 25 s each on 8 vCPUs (AMD EPYC, Intel Xeon).", "a search for forms and paths with the learned potential PET-OMat-S 1.0, which only proposes structures (107 atoms): 1,154 s on 8 vCPUs (AMD EPYC).", "a stretch of the search for the lowest path, which is many r²SCAN relaxations and elastic bands, in our DFT code, 2 runs (107 atoms): 1,791 to 2,939 s each on 16 vCPUs (AMD EPYC).", "a search for forms and paths with the learned potential PET-MAD-S 1.6, which only proposes structures (107 atoms): 2,067 s on 8 vCPUs (Intel Xeon).", "a stretch of the search for the lowest path, which is many r²SCAN relaxations and elastic bands, in our DFT code (107 atoms): 256 s on one H100.", "r²SCAN single points at the full cutoff, on the fine mesh with a search for lower electronic states, and on the coarse mesh, in our DFT code, 6 runs (107 atoms): 34 to 51 s each on one H100.", "single points in PBEsol, RPBE, optB86b-vdW, in our DFT code (107 atoms): 33 s on one H100.", "a search for single sites' forms with the learned potential PET-OMat-S 1.0, which only proposes structures, 2 runs (107 to 108 atoms): 71 to 214 s each on 4 vCPUs (AMD EPYC, Intel Xeon).", "r²SCAN relaxations of one site, in our DFT code, 2 runs (107 to 108 atoms): 218 to 220 s each on 8 vCPUs (AMD EPYC, Intel Xeon)."]}